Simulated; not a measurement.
{"formula": "AgNiSbS3", "space_group": "P2_12_12_1", "property": "elastic stiffness", "method": {"name": "r²SCAN, from the stresses under strains of about 1% with the atoms relaxed, at 0 K", "program": "dft", "known_error": "In our tests of r²SCAN on semiconductors and insulators without moments, the bulk modulus was typically 6% from the measured one (167 crystals), and the shear modulus 4%, mostly too high (57)."}, "notes": ["The constants are the independent ones, in Voigt's notation, with x along a and y in the plane of a and b.", "The first three moduli are a polycrystal's, as Hill's means of Reuss's and Voigt's bounds, and they give the sound speeds and the Debye temperature. The hydrostatic bulk modulus is a single crystal's, in the limit of zero pressure. The minimum conductivity is Cahill's estimate of what vibrations alone would carry in the same solid fully disordered, at high temperature, and isn't the crystal's.", "An elastically stable crystal can still have unstable vibrations.", "The values leave out spin–orbit coupling.", "The remaining notes are on the crystal's structure and ground state.", "r²SCAN puts Cu's and Ag's filled d levels too high, so such a compound's gap is typically 0.6 to 1.1 eV too narrow, and can close."], "values": {"bulk_modulus_GPa": 32.4, "shear_modulus_GPa": 10.4, "young_modulus_GPa": 28.1, "poisson_ratio": 0.36, "elastically_stable": true, "elastic_constants_GPa": {"C11": 30.2, "C12": 26.5, "C13": 25.9, "C22": 78.6, "C23": 27.6, "C33": 50.5, "C44": 8.9, "C55": 8.8, "C66": 12.4}, "density_g_per_cm3": 5.0, "hydrostatic_bulk_modulus_GPa": 29.4, "bulk_modulus_bounds_GPa": [29.4, 35.5], "shear_modulus_bounds_GPa": [9.4, 11.3], "universal_anisotropy_index": 1.2, "bulk_over_shear_modulus": 3.13, "young_moduli_along_x_y_z_GPa": [14.5, 54.5, 27.9], "linear_compressibilities_along_x_y_z_per_TPa": [27.5, 1.8, 4.72], "longitudinal_sound_speed_km_per_s": 3.04, "transverse_sound_speed_km_per_s": 1.44, "mean_sound_speed_km_per_s": 1.62, "debye_temperature_K": 174, "minimum_lattice_thermal_conductivity_W_per_m_K": 0.43}, "structure": {"cell": {"a": 5.075, "b": 7.727, "c": 13.024}, "sites": [["Ag", "4a", 0.0277, 0.1283, 0.4399], ["Ni", "4a", 0.018, 0.6125, 0.7445], ["Sb", "4a", -0.0054, 0.1524, 0.1333], ["S", "4a", 0.1638, 0.1246, 0.911], ["S", "4a", 0.1952, 0.3563, 0.7097], ["S", "4a", 0.2126, 0.6047, 0.8942]], "relaxed_in": "r²SCAN", "starting_structure": "a calculated one from the Open Quantum Materials Database"}, "ground_state": {"method": "r²SCAN", "program": "dft", "energy_above_hull_meV_per_atom": 33, "magnetic_order": "none"}, "run_times": {"this_property": ["r²SCAN relaxation in a fixed cell for the elastic constants, 7 runs (24 atoms, 96 k-points): from 85 s (3 steps) to 4.2 min (6 steps) on 16 vCPUs (Intel Xeon), summing to 22 min.", "r²SCAN single point for the elastic constants (24 atoms, 96 k-points): 29 s on 16 vCPUs (Intel Xeon).", "Together these used 6.0 vCPU-hours."]}}